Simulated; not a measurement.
{"formula": "K3Ac2PuO6", "space_group": "C2/m", "property": "band gap", "method": {"name": "HSE06, without phonons or spin–orbit coupling", "program": "dft", "known_error": "We have no test on such magnets, and in our tests on four magnetic dioxides of actinides HSE06 missed the measured gap by 0.3 eV on average."}, "notes": ["Whether the gap is direct is judged in the zone of the magnetic cell, which is twice as large as the crystal's primitive cell and folds its bands.", "Spin–orbit coupling, which is left out, splits a partly filled f shell, and may change this gap markedly.", "The remaining notes are on the crystal's structure and ground state.", "A partly filled 5f shell has several states in r²SCAN, and a calculation can end in one that is up to 0.1 eV per atom above the lowest, with another gap and another ranking of the magnetic orders.", "r²SCAN puts the filled 5f levels of plutonium too high and the empty ones too low, so the real gap may be much wider than r²SCAN's, as it was by 1.5 to 2 eV in our tests of three dioxides.", "r²SCAN can choose the wrong magnetic order, or give one to a crystal that really has none."], "caution": "The crystal's structure or ground state is in some doubt; see the notes after the results.", "values": {"band_gap_eV": 2.37, "gap_type": "direct", "least_direct_gap_eV": 2.37, "band_gap_with_spin_orbit_eV": null}, "structure": {"cell": {"a": 6.538, "b": 11.283, "c": 6.619, "beta": 109.3}, "sites": [["K", "2a", 0, 0, 0], ["K", "4g", 0, 0.3389, 0], ["Ac", "4h", 0, 0.1667, 0.5], ["Pu", "2d", 0, 0.5, 0.5], ["O", "4i", 0.2455, 0, 0.6953], ["O", "8j", 0.2242, 0.3413, 0.695]], "relaxed_in": "r²SCAN", "starting_structure": "a calculated one from the Alexandria database"}, "ground_state": {"method": "r²SCAN", "program": "dft", "energy_above_hull_meV_per_atom": 31, "band_gap_eV": 1.0, "band_gap_with_spin_orbit_eV": 0.77, "magnetic_order": "antiferromagnetic", "kind_of_order_is_decided_in_this_method": false}, "notes_on_the_results": {"notes": ["HSE06 with spin–orbit coupling isn't set up here for magnets. The change that the coupling makes in r²SCAN would leave a gap of 2.14 eV, but what it does to this partly filled shell there needn't hold in HSE06.", "The remaining notes are on the crystal's structure and ground state.", "The ground state's moments on plutonium are the spins alone, without the orbital moments that spin–orbit coupling brings. The real moments on plutonium, and their order, may be quite different, or they may vanish.", "The magnetic order is undecided, since the lowest states are too close to rank with confidence.", "The gap depends on the order: in r²SCAN and on the same k-points, another state, with a net moment of 5.0 μB per formula unit, has a gap that is 0.10 eV narrower."]}, "run_times": {"this_property": ["HSE06 single point with band energies, 2 runs (24 atoms, 12 k-points, bands at 1 k-point, spin-polarised): 4.8 to 17 min each on 32 vCPUs (Intel Xeon).", "PBEsol+U single point, 2 runs (24 atoms, 8 k-points, spin-polarised): 22 s to 4.7 min each on 4 vCPUs (Intel Xeon).", "PBEsol+U search for the lowest filling of the orbitals (24 atoms, 8 k-points, spin-polarised, light settings): 4.5 min on 4 vCPUs (Intel Xeon).", "Together these used 12 vCPU-hours."]}}